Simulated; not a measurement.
{"formula": "Ti2NiCu3", "space_group": "Fddd", "property": "electric field gradients and quadrupole couplings", "method": {"name": "r²SCAN", "program": "our DFT code", "known_error": "In our tests on 74 crystals, 83 quadrupole couplings of various elements lay typically 10% from the measured ones, and within 25% four times in five, though small ones can be far off."}, "notes": ["The gradients are for atoms at rest. Vzz is the tensor's principal value of largest size. A coupling is the size of eQVzz/h, for the isotope's tabulated quadrupole moment Q (Stone, IAEA, INDC(NDS)-0833, 2021). A site's number counts its element's sites in the structure's order.", "The gradient at Ni is less sure than the known error says. In our repeats of gradients over 0.3 × 10²¹ V/m² that passed our other checks, our DFT code's and VASP's sizes differed by over a quarter at 17 of 48 sites of Ni and 12 of 44 of Ir, against 4% of all others."], "caution": "Some of these results are doubtful; see the notes after them.", "structure": {"origin_choice": 2, "cell": {"a": 5.616, "b": 6.756, "c": 16.195}, "sites": [["Ti", "16g", 0.125, 0.125, 0.3022], ["Ni", "8a", 0.125, 0.125, 0.125], ["Cu", "8b", 0.125, 0.125, 0.625], ["Cu", "16g", 0.125, 0.125, 0.4617]], "relaxed_in": "r²SCAN", "starting_structure": "a calculated one from the Alexandria database"}, "values": {"sites": {"Ti": {"Vzz_1e21_V_per_m2": 1.97, "asymmetry": 0.13, "isotope": "49Ti", "quadrupole_coupling_size_MHz": 11.8, "highest_NQR_line_MHz": 2.52}, "Ni": {"Vzz_1e21_V_per_m2": 0.87, "asymmetry": 0.49, "isotope": "61Ni", "quadrupole_coupling_size_MHz": 3.4, "highest_NQR_line_MHz": 1.76}, "Cu1": {"Vzz_1e21_V_per_m2": 0.97, "asymmetry": 0.27, "Vzz_axis": "along b", "isotope": "63Cu", "quadrupole_coupling_size_MHz": 5.17, "highest_NQR_line_MHz": 2.62}, "Cu2": {"Vzz_1e21_V_per_m2": -2.17, "asymmetry": 0.59, "Vzz_axis": "at 38° to its shortest bond (to Cu)", "isotope": "63Cu", "quadrupole_coupling_size_MHz": 11.5, "highest_NQR_line_MHz": 6.1}}}, "ground_state": {"method": "r²SCAN", "program": "our DFT code", "energy_above_hull_meV_per_atom": 77, "magnetic_order": "none"}, "notes_on_the_results": {"notes": ["By Löwdin's projections, Cu1's d orbitals hold 9.67 electrons, and dxy + dx²−y² − (dxz + dyz)/2 − dz² is +0.01, with z along the axis of Vzz; Cu2's d orbitals hold 9.68 electrons, and dxy + dx²−y² − (dxz + dyz)/2 − dz² is −0.02, with z along the axis of Vzz. These counts move charge from anions to cations, so they compare only between sites with like neighbours, and to about 0.03 electron. A positive imbalance makes Vzz more positive, but uneven p orbitals, which aren't counted, often outweigh it.", "At Ti and Ni, a coarser mesh of k-points may change the gradient by up to a quarter, or by 0.04 × 10²¹ V/m² where it is small."]}, "run_times": {"this_property": ["Our DFT code, r²SCAN single point with electric field gradients (12 atoms, 1,296 k-points): 43 s on 16 vCPUs (Intel Xeon).", "Our DFT code, r²SCAN single point with electric field gradients (12 atoms, 585 k-points): 96 s on 4 vCPUs (Intel Xeon).", "Our DFT code, r²SCAN single point (12 atoms, 585 k-points): 2.6 min on 4 vCPUs (Intel Xeon).", "Together these used 28 vCPU-minutes."]}}